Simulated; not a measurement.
{"formula": "C6H3Ag2ClO4S", "space_group": "P2_1/c", "property": "spin–orbit splittings at the band edges", "method": {"name": "r²SCAN with spin–orbit coupling", "program": "dft", "known_error": "In our tests on 11 semiconductors with no atom heavier than tellurium, r²SCAN's split-off energies were typically 5% under the measured ones (in Carrier and Wei, arXiv:cond-mat/0403409), while its gaps are usually too narrow, and its spin splittings have had only one test against measurement (Sakano et al., arXiv:1205.3005)."}, "notes": ["The bands, and so the gap, were made self-consistent with spin–orbit coupling, with no atom moved.", "The crystal has an inversion, which with time reversal keeps every level twofold, so no band's spins are split.", "Coordinates of k are in the reciprocal axes of the conventional cell.", "The remaining notes are on the crystal's structure and ground state.", "r²SCAN+rVV10 puts Cu's and Ag's filled d levels too high, so such a compound's gap is typically 0.6 to 1.1 eV too narrow, and can close."], "values": {"r²SCAN_gap_without_the_coupling_eV": 2.18, "r²SCAN_gap_with_the_coupling_eV": 2.17, "valence_top_at": "zone-boundary point k = (0.5, 0, 0)", "conduction_bottom_at": "Γ", "valence_spin_splitting_meV": 0, "valence_spin_splitting_coefficient_α_eV_Å": 0, "conduction_spin_splitting_meV": 0, "conduction_spin_splitting_coefficient_α_eV_Å": 0}, "structure": {"cell": {"a": 11.687, "b": 11.706, "c": 5.98, "beta": 92.59}, "sites": [["Ag", "4e", 0.0299, 0.1398, 0.2843], ["Ag", "4e", 0.1469, 0.6495, 0.6175], ["H", "4e", 0.3108, 0.7294, 0.9182], ["H", "4e", 0.3065, 0.1892, 0.5259], ["H", "4e", 0.4364, 0.6058, 0.6983], ["C", "4e", 0.2304, 0.5914, 0.0892], ["C", "4e", 0.2336, 0.0289, 0.6176], ["C", "4e", 0.3054, 0.637, 0.9323], ["C", "4e", 0.3073, 0.098, 0.5005], ["C", "4e", 0.3773, 0.0492, 0.3469], ["C", "4e", 0.3782, 0.5681, 0.8134], ["O", "4e", 0.0216, 0.076, 0.6953], ["O", "4e", 0.1526, 0.0468, 0.0195], ["O", "4e", 0.1646, 0.6586, 0.2035], ["O", "4e", 0.1672, 0.2184, 0.7912], ["S", "4e", 0.1386, 0.0973, 0.7943], ["Cl", "4e", 0.4616, 0.1377, 0.1887]], "relaxed_in": "r²SCAN+rVV10", "starting_structure": "a measured one from the Crystallography Open Database"}, "ground_state": {"method": "r²SCAN+rVV10", "program": "dft", "energy_above_hull_meV_per_atom": 324, "magnetic_order": "none"}, "notes_on_the_results": {"notes": ["Without the coupling, neither edge is a threefold level that lies clear of the other bands, so no split-off energy is given."]}, "run_times": {"this_property": ["r²SCAN single point, 2 runs (68 atoms): 9 s (12 k-points) and 40 s (60 k-points) on 16 vCPUs (AMD EPYC).", "r²SCAN single point with band energies, 2 runs (68 atoms, 12 k-points): 21 s (bands at 21 k-points) and 38 s (bands at 62 k-points) on 16 vCPUs (AMD EPYC).", "r²SCAN+SOC single point with band energies (68 atoms, 12 k-points, with a search for the band edges over many further k-points): 58 s on 16 vCPUs (AMD EPYC).", "Together these used 44 vCPU-minutes."]}}